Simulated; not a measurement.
{"formula": "CaGe2O5", "space_group": "Pbam", "property": "Seebeck coefficient against doping and temperature", "of": {"carriers": "electrons"}, "method": {"name": "Boltzmann equation at a constant relaxation time, on r²SCAN's bands with spin–orbit coupling", "program": "The DFT code and BoltzTraP2 26.3.1", "known_error": "In our only tests with gaps over 1 eV in r²SCAN, on three oxides and TiCoSb, whose gaps reach 2.2 eV, it fell short of all 14 measured coefficients, typically by a third. Our checks add no k-points between the lines that a note describes, so a value can occasionally be off by several times what they show, above all where many bands cross near an edge, as in a supercell."}, "notes": ["Each mass is that of one parabolic band with as many electrons and the same conductivity or Seebeck coefficient.", "The values without an axis are for grains of all orientations side by side.", "While one sign of carrier conducts, the coefficient depends on how the relaxation time changes with energy, and not on its length. The second set of values has scattering in proportion to the density of states, which in doped crystals missed measurements by more, nearly always falling short, and sometimes had the wrong sign.", "The highest power factor is sought among the dopings of 10¹⁷ to 10²¹ per cm³ that give the coefficient the carriers' own sign, and leave the Fermi level within 0.5 eV of the gap.", "Doping only moves the Fermi level in the static crystal's bands, which is crude at 10²¹ per cm³. Phonon drag and polarons are left out, and whether the crystal can be so doped or so heated isn't calculated.", "The remaining notes are on the crystal's structure and ground state.", "The measured crystal that matches it was made under high pressure, and may be only metastable at normal pressure.", "The gap in r²SCAN is typically 20 to 30% too narrow, by our tests."], "values": {"net_doping_per_cm3": [1e+18, 1e+19, 1e+20, 1e+21], "seebeck_coefficient_microvolt_per_K": {"300 K": [-350, -166, -47, null], "600 K": [-441, -248, -90, null], "900 K": [-495, -300, -126, null]}, "seebeck_coefficient_with_scattering_by_density_of_states_microvolt_per_K": {"300 K": [-305, null, -27, null], "600 K": [-393, -202, -56, null], "900 K": [-444, -250, -84, null]}, "seebeck_coefficient_by_axis_microvolt_per_K": {"a": {"300 K": [-351, -166, -47, null], "600 K": [-441, -248, -90, null], "900 K": [-495, -300, -126, null]}, "b": {"300 K": [null, null, null, null], "600 K": [-441, -248, -91, null], "900 K": [-496, -300, -127, null]}, "c": {"300 K": [null, null, -47, null], "600 K": [null, null, -90, null], "900 K": [-495, -299, -126, null]}}, "conductivity_over_relaxation_time_1e18_per_ohm_m_s": {"300 K": [0.084, 0.83, 7.6, null], "600 K": [0.081, 0.8, 7.5, null], "900 K": [0.078, 0.78, 7.3, null]}, "conductivity_over_relaxation_time_by_axis_1e18_per_ohm_m_s": {"a": {"300 K": [0.077, 0.76, 7.0, null], "600 K": [0.074, 0.73, 6.9, null], "900 K": [0.071, 0.71, 6.7, null]}, "b": {"300 K": [null, 0.88, 8.1, null], "600 K": [0.086, 0.85, 8.0, null], "900 K": [0.083, 0.83, 7.8, null]}, "c": {"300 K": [null, null, 7.8, null], "600 K": [null, null, 7.7, null], "900 K": [0.08, 0.79, 7.5, null]}}, "fermi_level_above_the_conduction_band_bottom_eV": {"300 K": [-0.04, 0.04, 0.22, null], "600 K": [-0.13, 0.0, 0.21, null], "900 K": [-0.25, -0.06, 0.2, null]}, "conductivity_mass_in_electron_masses": {"300 K": [0.34, 0.34, 0.37, null], "600 K": [0.35, 0.35, 0.37, null], "900 K": [0.36, 0.36, 0.38, null]}, "seebeck_mass_in_electron_masses": {"300 K": [0.33, 0.33, 0.34, null], "600 K": [0.33, 0.33, 0.34, null], "900 K": [0.34, 0.34, 0.35, null]}, "highest_power_factor_over_relaxation_time_1e10_W_per_m_K2_s": {"300 K": null, "600 K": 6.5, "900 K": 12}, "doping_at_that_power_factor_per_cm3": {"300 K": null, "600 K": 5e+19, "900 K": 9e+19}, "seebeck_coefficient_at_that_power_factor_microvolt_per_K": {"300 K": null, "600 K": -134, "900 K": -136}, "gap_of_these_bands_eV": 3.77}, "structure": {"cell": {"a": 7.314, "b": 8.294, "c": 5.722}, "sites": [["Ca", "4g", 0.1352, 0.3337, 0], ["Ge", "4e", 0, 0, 0.2466], ["Ge", "4h", 0.1086, 0.6458, 0.5], ["O", "4f", 0, 0.5, 0.2918], ["O", "4g", 0.1573, 0.0552, 0], ["O", "4h", 0.1567, 0.0719, 0.5], ["O", "8i", 0.1057, 0.7926, 0.2602]], "relaxed_in": "r²SCAN", "starting_structure": "a measured one from the Crystallography Open Database"}, "ground_state": {"method": "r²SCAN", "program": "dft", "energy_above_hull_meV_per_atom": 0, "magnetic_order": "none"}, "notes_on_the_results": {"notes": ["The bands have a gap of 3.77 eV, against a gap of 3.77 eV without spin–orbit coupling.", "Within 0.3 eV of their bottom, the conduction bands have minima at Γ (one valley).", "The sums count the calculated bands' states within 1.2 eV of the band edges, with BoltzTraP2's limit on the Fermi function's argument (fd._FD_XMAX) set to 60. For the second set, our script finds the mean squared velocity at each energy in bins of 0.005 meV, on up to eight randomly shifted k-meshes.", "BoltzTraP2 interpolated the bands from 281 k-points that symmetry leaves distinct, and misses further points near the edges by about 2 meV. The crystal's lattice planes lie up to 8.3 Å apart, so each k-point near a band edge was put on a line of 12 across the zone, at right angles to those planes. As a check, the sums were repeated with lines of half as many, and with a Fourier series that is smoother from one line to the next, each time with other random shifts. That changes the given tables of Seebeck coefficients and conductivities by 5% or less, with a coefficient's size taken as at least 86 μV/K and at most 500. Any that it changes by over 5%, or doesn't give, is null, as is an axis's coefficient wherever its conductivity is. So is any mass or power factor that rests on one, or itself changes by over 10%, or whose best doping isn't settled.", "A Seebeck coefficient is also null where the Fermi level would lie over 0.5 eV beyond the gap, which wasn't calculated."]}, "run_times": {"this_property": ["r²SCAN+SOC single point with band energies, 5 runs (32 atoms, 24 k-points): from 53 s (bands at 29 k-points) to 3.6 min (bands at 96 k-points) on 16 vCPUs, summing to 10 min.", "BoltzTraP2, band interpolation and Boltzmann transport, 3 runs (32 atoms, 23 bands): from 28 s to 33 s (both of those: 281 irreducible k-points) on 4 vCPUs (AMD EPYC), summing to 90 s.", "BoltzTraP2, band interpolation and search for valleys (32 atoms, 23 bands, 96 irreducible k-points): 2 s on 4 vCPUs (Intel Xeon).", "Together these used 2.9 vCPU-hours."]}}